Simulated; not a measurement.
{"formula": "Y6Au2C", "space_group": "P2_1/c", "property": "electric field gradients and quadrupole couplings", "method": {"name": "r²SCAN", "program": "dft", "known_error": "These runs use's own PAW data, which differ from the ground state's."}, "notes": ["The gradients are for atoms at rest. Vzz is the tensor's principal value of largest size. A coupling is the size of eQVzz/h, for the isotope's tabulated quadrupole moment Q (Stone, IAEA, INDC(NDS)-0833, 2021). A site's number counts its element's sites in the structure's order.", "Spin–orbit coupling is left out, which can move the gradients at and beside Au. In our tests it moved some heavy elements' by next to nothing, and Bi's in Bi₂Se₃ by over half."], "caution": "Some of these results are doubtful; see the notes after them.", "structure": {"cell": {"a": 6.697, "b": 7.024, "c": 11.757, "beta": 123.94}, "sites": [["Y", "4e", 0.1346, 0.0243, 0.2407], ["Y", "4e", 0.2476, 0.7127, 0.0542], ["Y", "4e", 0.3445, 0.1973, 0.0531], ["Au", "4e", 0.2808, 0.0685, 0.7516], ["C", "2a", 0, 0, 0]], "relaxed_in": "r²SCAN", "starting_structure": "a calculated one from the Alexandria database"}, "values": {"sites": {"Y1": {"Vzz_1e21_V_per_m2": -8.05, "asymmetry": 0.92}, "Y2": {"Vzz_1e21_V_per_m2": -8.65, "asymmetry": 0.73}, "Y3": {"Vzz_1e21_V_per_m2": -7.27, "asymmetry": 0.71}, "Au": {"Vzz_1e21_V_per_m2": 8.58, "asymmetry": 0.42, "Vzz_axis": "at 51° to its shortest bond (to Y)", "isotope": "197Au", "quadrupole_coupling_size_MHz": 114, "highest_NQR_line_MHz": 58.4}, "C": {"Vzz_1e21_V_per_m2": 0.15, "asymmetry": 0.43}}}, "ground_state": {"method": "r²SCAN", "program": "dft", "energy_above_hull_meV_per_atom": 5, "magnetic_order": "none"}, "notes_on_the_results": {"notes": ["By Löwdin's projections in the DFT code, Au's d orbitals hold 9.52 electrons, and dxy + dx²−y² − (dxz + dyz)/2 − dz² is −0.01, with z along the axis of Vzz. These counts move charge from anions to cations, so they compare only between sites with like neighbours, and to about 0.03 electron. A positive imbalance makes Vzz more positive, but uneven p orbitals, which aren't counted, often outweigh it.", "The gradient at Au is less sure than the known error says. Those of linear gold(I) were 11 to 38% too small, and those of square-planar gold(III) up to 1.9 mm/s off, most of all where the measured one is near zero.", "At Y1, Y2, Y3 and C, a coarser mesh of k-points may change the gradient by up to a quarter, or by 0.04 × 10²¹ V/m² where it is small.", "Where the asymmetry is near 1, Vzz's sign and axis say little."]}, "run_times": {"this_property": ["r²SCAN single point with electric field gradients (18 atoms, 420 k-points): 2.2 min on 16 vCPUs (Intel Xeon).", "r²SCAN single point with electric field gradients on a coarser k-mesh as a check (18 atoms, 200 k-points): 2.3 min on 4 vCPUs (Intel Xeon).", "r²SCAN single point (18 atoms, 200 k-points): 31 s on 16 vCPUs (AMD EPYC).", "Together these used 53 vCPU-minutes."]}}